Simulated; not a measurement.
{"fragment": "Ru(CO)5", "formula": "RuC5O5", "covered_by": "O*, 8 in the cell, or 5.0 a nm²", "face": "Ru(0001)", "about": "Part of a network of reactions for the thermal atomic layer deposition of Ru on itself. The slab was cut from the crystal at rev-vdW-DF2's lattice (a = 2.711, c = 4.276 Å), and is 6.4 Å thick, with its lowest 50% of atoms held. In rev-vdW-DF2's tests of this slab with Cl, CO and an adatom, a finer k-mesh than the energies' moved an energy of adsorption by up to 0.01 eV (0.5%), a wider cell (where the site was the same) by 0.01 eV (0.6%), and more held layers by 0.07 eV (3.3%), where the percentages are of those energies' mean size.", "method": "Plane-wave PAW DFT in our DFT code. rev-vdW-DF2 made the structures and vibrations, from starts that learned potentials proposed, and r²SCAN+rVV10, optB88-vdW and RPBE are single points on those structures. optB88-vdW is close kin to rev-vdW-DF2, so their agreement shows little. RPBE has no dispersion, so it binds large fragments too weakly, to the slab and to each other. A star marks what is adsorbed. Energies are electronic, with no zero-point energy unless they say so. PET-MAD ran with D3 dispersion. The slab is Ru100, with its lowest 50 atoms held, in a cell of 1.59 nm² by 25 Å, with a dipole correction. Its k-mesh is 2×2 shifted for structures and 3×3 shifted for energies, which are extrapolated from a Gaussian smearing of 0.2 eV. Each energy had a search for lower electronic states. rev-vdW-DF2's also tested for a magnet, and the other methods have spin only where it found one. In a bond or a structure the slab's atoms are marked (s) and the layer's (l), and z is from the slab's highest atom under the layer alone. Atoms count as bonded within 1.22 times the sum of their covalent radii plus 0.1 Å, and hollows of different stacking aren't told apart. Wavenumbers are with the slab held still, so by the reduced mass the stretch of a bond to one of its atoms is too low, by up to about half where that atom is much the lighter. The layer is held still too, so the stretch of a heavy atom's bond to one of its light atoms can be several times too low. The layer's copies are spectators, and whatever the equation names is added to them. Every structure has that same count, which stay whole on the slab but are arranged anew, and its energy is taken against the layer alone, as its own search arranged it, which needn't be the lowest way. What is added can squeeze the spectators into the rest of a small cell, which can cost more than on a wide face at this coverage. Only a metal atom that is added, bare or in a complex, may bond to spectators, and not if one of its ligands is their like. Any other bond to one counts as another species, and so as another step. Whether such a layer would form, or last at a process's temperature, isn't tested here.", "the_layer_alone_in_rev-vdW-DF2": {"copies_by_their_bonds": {"O to 3 Ru": 8}}, "known_errors": ["Against 9 binding energies of H, O and small molecules on Ru, Rh and Ir, derived from measurements, the mean absolute error was 0.33 eV (29% of the mean size) in rev-vdW-DF2, 0.49 (43%) in r²SCAN+rVV10, 0.33 (29%) in optB88-vdW and 0.29 (25%) in RPBE. In rev-vdW-DF2, all of them were too strong. RPBE's error is mostly that of NH₃ and two alkanes, which it binds too weakly or not at all. In rev-vdW-DF2, 7 differences between them of over 0.2 eV (0.61 on average) were 25% off, and 100% had the right sign. So rev-vdW-DF2 missed our pass mark (0.2 eV and 25%, with differences under 50% off and 85% right in sign). Trends between faces are barely tested. No measured case had a halogen, a precursor or a large ligand, or was on Mo or a compound.", "In all 26 whole reactions that were checked against tabulated enthalpies (of metal halides, carbonyls and RuO₄), all four methods put the way from the gaseous precursor to the film too far uphill, by a mean 1.6 to 1.9 eV a molecule (47% to 57% of the mean size). Their spread doesn't show this error, and how it's shared among the steps is unknown.", "That check is of clean faces. Among spectators only two values were checked, water's binding among O on Ru and CO's barrier to burning among O on Rh (with 0.44 of a layer, against the measured 0.5), and the mean absolute error was 0.18 eV (20% of the mean size) in rev-vdW-DF2, 0.33 (37%) in r²SCAN+rVV10, 0.18 (21%) in optB88-vdW and 0.27 (30%) in RPBE. These are too few for a pass.", "A lower arrangement may exist. A fragment that is no step's reactant has seldom had such a start.", "Of 161 random states and tops on covered faces, a search twice as long from another seed found one lower by over 0.1 eV for 29 (18%), by 1.12 eV at most, and only a higher one for 25. It found one for 1 of the 2 that had none.", "In 14 random cases with no spin in the narrower cells, VASP's r²SCAN+rVV10 gave the saddles' heights over their two ends within 0.008 eV of this program's on average (1.0% of their mean size), and 0.04 eV at worst."], "search": "The learned potential PET-MAD relaxed 56 starts, and then 32 changes to the lowest. The starts brought the free molecule down onto the layer or into a hole in it, or took its poses from the clean face, so a lower form may lie behind a barrier. One more had DFT's state on the clean face, held while the spectators settled. Some were set aside, as it broke up (5 starts). Another learned potential relaxed the lowest again. DFT relaxed 6 of the proposed structures. The given state is from one that was taken from the path of a step.", "reaction": "Ru(CO)5(g) → Ru(CO)5*", "its_energy_eV": {"covered": {"rev-vdW-DF2": -3.67, "r²SCAN+rVV10": -4.37, "optB88-vdW": -3.41, "RPBE": -1.12, "range": "3.25 eV, 103% of their mean size (0.96 eV without RPBE)", "signs": "agree"}, "clean": {"rev-vdW-DF2": -4.55, "r²SCAN+rVV10": -5.32, "optB88-vdW": -4.32, "RPBE": -2.15}}, "rise_from_the_clean_face_eV": {"rev-vdW-DF2": 0.88, "r²SCAN+rVV10": 0.94, "optB88-vdW": 0.92, "RPBE": 1.04, "range": "0.16 eV, 17% of their mean size (0.06 eV without RPBE)", "signs": "agree"}, "entrance": "PET-MAD pressed the molecule through the layer onto the slab and lifted it off in several ways, and DFT relaxed only the highest point of the lowest one or two, with the height of its centre held and springs that keep its bonds from stretching far, which can raise it. A point whose layer then moved by over 0.8 Å is passed over, so the easiest way in may be lower. It lay 3.8 Å from the slab, and at -0.37 eV against the free molecule in rev-vdW-DF2. So no clear barrier over the gas was seen, but the potential may hide one further in.", "in_rev-vdW-DF2": {"bonded": "Ru to 3 Ru; C to 2 Ru (×2); C to 1 Ru (×2); O to 1 Ru", "bonded_on_the_clean_face": "Ru to 3 Ru; C to 3 Ru; C to 1 Ru (×2); C to 2 Ru; O to 1 Ru", "bonds_to_the_slab_Å": {"Ru1–Ru(s)": [2.71, 2.79, 2.94], "C2–Ru(s)": [2.01, 2.05], "C4–Ru(s)": [1.88], "C6–Ru(s)": [2.08, 2.39], "O7–Ru(s)": [2.21], "C8–Ru(s)": [2.02]}, "own_bonds_Å": {"Ru1–O3": 2.36, "C2–O3": 1.22, "Ru1–O5": 2.38, "C4–O5": 1.19, "Ru1–C6": 1.96, "C6–O7": 1.24, "Ru1–C8": 2.0, "C8–O9": 1.22, "Ru1–C10": 1.92, "C10–O11": 1.15}, "bader_charge_e": -1.18, "bader_charges_e": {"Ru1": 0.78, "C2": 0.54, "O3": -1.08, "C4": 0.76, "O5": -1.12, "C6": 0.54, "O7": -1.07, "C8": 0.63, "O9": -1.08, "C10": 0.99, "O11": -1.07}, "work_function_eV": {"the_layer_alone": 5.69, "with_it": 5.91}, "wavenumbers_cm-1": "50 55 70 81 101 116 127 144 157 165 217 249 288 322 338 353 371 375 393 396 402 410 425 433 448 463 517 606 1478 1571 1583 1759 2028", "to_the_nearest_spectators_Å": ["C2–O(l) 3.13", "O7–O(l) 3.25", "C4–O(l) 3.39"], "structure_Å": "Ru1 0.00 0.00 2.26; C2 -1.90 -1.76 1.42; O3 -1.63 -1.68 2.60; C4 -2.22 1.55 1.73; O5 -1.90 1.31 2.84; C6 1.12 1.51 1.68; O7 2.18 2.04 2.04; C8 1.41 -1.33 1.76; O9 2.12 -2.20 2.21; C10 0.70 0.02 4.05; O11 1.19 0.04 5.08; Ru(s) -1.44 -0.43 -0.08; Ru(s) 1.32 -0.47 -0.06; Ru(s) -0.03 1.87 -0.01; Ru(s) -2.85 -2.76 -0.04; Ru(s) -2.75 1.92 -0.04; Ru(s) 2.63 1.94 -0.12; O(l) -0.12 -4.32 1.19; O(l) 2.75 5.09 1.09; O(l) -5.37 0.42 1.19"}, "doubts": ["Some of these results are doubtful; see the notes after them."], "notes_on_the_results": {"doubts": ["Ru(CO)5* has a ligand that touches its Ru only by another atom than the usual C, which is 2.72 Å away.", "Ru(CO)5* has a ligand that touches its Ru only by another atom than the usual C, which is 2.76 Å away.", "In rev-vdW-DF2 1 of 6 starts of Ru(CO)5* didn't stay as they were. The lowest of those became Ru(CO)4* + CO*, 0.42 eV above the given state, which may be short-lived.", "Ru(CO)5* on the clean face has a ligand that touches its Ru only by another atom than the usual C, which is 2.73 Å away.", "Ru(CO)5* on the clean face has a ligand that touches its Ru only by another atom than the usual C, which is 2.76 Å away.", "In rev-vdW-DF2 2 of 4 starts of Ru(CO)5* on the clean face didn't stay as they were. The lowest of those became Ru(CO)3* + 2 CO*, 0.07 eV above the given state, which may be short-lived.", "On PET-MAD 85 of 112 starts of Ru(CO)5* on the clean face broke up, so it may split as it lands. Its state is only the lowest that stayed whole."]}, "run_times": ["a search for a fragment's layers with the learned potential PET-MAD (137 atoms): 3,325 s on 16 vCPUs (AMD EPYC).", "anneals by molecular dynamics, and relaxations with a learned potential, and not DFT (108 atoms): 91 s on one shared H100.", "relaxations with a learned potential, and not DFT, 2 runs (108 to 119 atoms): 1 to 4 s each on one shared H100.", "rev-vdW-DF2 relaxation of a slab in our DFT code, 10 runs (108 to 119 atoms): 76 to 1,314 s each on 16 vCPUs (AMD EPYC, Intel Xeon).", "rev-vdW-DF2 single point on a slab in our DFT code, with a search for lower electronic states, 7 runs (108 to 119 atoms): 48 to 1,312 s each on 16 vCPUs (AMD EPYC).", "a search for a fragment's poses with the learned potential PET-MAD (111 atoms): 2,005 s on 16 vCPUs (AMD EPYC).", "a search for a fragment's poses among spectators with the learned potential PET-MAD (119 atoms): 1,192 s on 16 vCPUs (AMD EPYC).", "a search for spectators' places around a held fragment with the learned potential PET-MAD (119 atoms): 62 s on 16 vCPUs (AMD EPYC).", "r²SCAN+rVV10 single point on a slab in our DFT code, with a search for lower electronic states, 4 runs (108 to 119 atoms): 284 to 1,102 s each on 16 vCPUs (AMD EPYC, Intel Xeon).", "optB88-vdW single point on a slab in our DFT code, with a search for lower electronic states, 4 runs (108 to 119 atoms): 93 to 161 s each on 16 vCPUs (AMD EPYC, Intel Xeon).", "RPBE single point on a slab in our DFT code, with a search for lower electronic states, 4 runs (108 to 119 atoms): 74 to 152 s each on 16 vCPUs (AMD EPYC, Intel Xeon).", "rev-vdW-DF2 force constants of an adsorbate by finite differences in our DFT code, 2 runs (119 atoms): 1,536 to 1,758 s each on 16 vCPUs (AMD EPYC, Intel Xeon).", "rev-vdW-DF2 relaxation with a molecule's height held in our DFT code, with the learned potential PET-MAD choosing the steps, 2 runs (119 atoms): 297 to 1,326 s each on 16 vCPUs (AMD EPYC, Intel Xeon)."]}